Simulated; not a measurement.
{"formula": "Fr2KAmCl6", "space_group": "Fm-3m", "property": "Bader charges", "method": {"name": "r²SCAN+rVV10, with Bader's analysis of the density", "program": "our DFT code", "known_error": "In our tests on over 100 crystals, our DFT code's and VASP's mean charges of an element differed by 0.01 e in the median, and by about 0.3 e at most, in perchlorates, where our DFT code's match a calculation with all the electrons."}, "notes": ["A Bader charge is not an oxidation state: in a salt it's usually smaller, and in an alloy it also counts how the atoms share the space.", "Our own script averages the atoms' charges, and gives any maximum of the density on a bond between two like atoms of a non-metal or metalloid to those atoms.", "The values leave out spin–orbit coupling.", "The remaining notes are on the crystal's structure and ground state.", "Nearly all the compounds of Am and Fr from which the hull is built are copies of like elements' compounds, so a missing competing phase is likelier than usual.", "A partly filled 5f shell has several states in r²SCAN, and a calculation can end in one that is up to 0.1 eV per atom above the lowest, with another gap and another ranking of the magnetic orders. In our tests against measurement, r²SCAN bound trivalent americium too weakly, by about 0.8 eV for each Am atom, and tetravalent by 0.4. So it can make americium divalent where it really isn't.", "The ground state's moments on americium are the spins alone, without the orbital moments that spin–orbit coupling brings. In trivalent americium, the usual kind, the orbital moment cancels the spin, so americium may really have no moment.", "r²SCAN puts the filled 5f levels of americium too high and the empty ones too low, so the real gap may be much wider than r²SCAN's, as it was by 1.5 to 2 eV in our tests of three dioxides.", "With spin–orbit coupling a gap in r²SCAN+rVV10 is usually too narrow, so it needn't be nearer the real one than the gap without.", "r²SCAN+rVV10 can choose the wrong magnetic order, or give one to a crystal that really has none."], "caution": "The crystal's structure or ground state is in some doubt; see the notes after the results.", "values": {"mean_charges_e": {"Fr": 0.9, "K": 0.84, "Am": 2.0, "Cl": -0.77}, "mean_basin_volumes_Å3": {"Fr": 47.3, "K": 18.8, "Am": 19.2, "Cl": 36.6}}, "structure": {"cell": {"a": 11.238}, "sites": [["Fr", "8c", 0.25, 0.25, 0.25], ["K", "4a", 0, 0, 0], ["Am", "4b", 0.5, 0.5, 0.5], ["Cl", "24e", 0.2609, 0, 0]], "relaxed_in": "r²SCAN+rVV10", "starting_structure": "a guess, made by putting other elements into another crystal's structure, with its cell estimated from like compounds, by learned potentials and a fit to DFT's volumes"}, "ground_state": {"method": "r²SCAN+rVV10", "program": "our DFT code", "energy_above_hull_meV_per_atom": 12, "magnetic_order": "ferromagnetic", "kind_of_order_is_decided_in_this_method": false}, "notes_on_the_results": {"notes": ["The remaining notes are on the crystal's structure and ground state.", "The magnetic order is undecided, since the lowest states are too close to rank with confidence. The spins lie 7.9 Å or more apart and hardly couple, so they would be paramagnetic at all but the lowest temperatures.", "A distortion to a lower symmetry strains the crystal by up to 1.5%, which is averaged out in the structure that is given."]}, "run_times": {"this_property": ["Our DFT code, r²SCAN+rVV10 single point with Bader charges (10 atoms, 5×5×5 k-mesh, spin-polarised): 32 s on 16 vCPUs (Intel Xeon)."]}}